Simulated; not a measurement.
{"formula": "Cs3IrH6", "space_group": "Fm-3m", "property": "spin–orbit splittings at the band edges", "method": {"name": "r²SCAN with spin–orbit coupling", "program": "dft", "known_error": "In our tests on 11 semiconductors with no atom heavier than tellurium, r²SCAN's split-off energies were typically 5% under the measured ones (in Carrier and Wei, arXiv:cond-mat/0403409), while its gaps are usually too narrow, and its spin splittings have had only one test against measurement (Sakano et al., arXiv:1205.3005)."}, "notes": ["The bands, and so the gap, were made self-consistent with spin–orbit coupling, with no atom moved.", "The crystal has an inversion, which with time reversal keeps every level twofold, so no band's spins are split.", "The remaining notes are on the crystal's structure and ground state.", "The gap in r²SCAN is typically 20 to 30% too narrow, by our tests.", "With spin–orbit coupling a gap in r²SCAN is usually too narrow, so it needn't be nearer the real one than the gap without."], "values": {"r²SCAN_gap_without_the_coupling_eV": 3.21, "r²SCAN_gap_with_the_coupling_eV": 2.85, "valence_top_at": "Γ", "conduction_bottom_at": "Γ", "valence_split_off_energy_eV": 0.6, "valence_spin_splitting_meV": 0, "valence_spin_splitting_coefficient_α_eV_Å": 0, "conduction_spin_splitting_meV": 0, "conduction_spin_splitting_coefficient_α_eV_Å": 0}, "structure": {"cell": {"a": 9.097}, "sites": [["Cs", "4a", 0, 0, 0], ["Cs", "8c", 0.25, 0.25, 0.25], ["Ir", "4b", 0.5, 0.5, 0.5], ["H", "24e", 0.3155, 0, 0]], "relaxed_in": "r²SCAN", "starting_structure": "a calculated one from the Alexandria database"}, "ground_state": {"method": "r²SCAN", "program": "dft", "energy_above_hull_meV_per_atom": 0, "magnetic_order": "none"}, "notes_on_the_results": {"notes": ["Without the coupling, the valence edge at Γ is a threefold level. With it, the edge there is twofold, counting spins, and a fourfold level lies 605 meV lower, which is the split-off energy. The coupling has the reverse of its sign in p orbitals, so papers often give this energy a minus sign.", "Without the coupling, the conduction edge isn't a threefold level that lies clear of the other bands, so it gets no split-off energy."]}, "run_times": {"this_property": ["r²SCAN+SOC single point with band energies (10 atoms, 4×4×4 k-mesh, with a search for the band edges over many further k-points): 12 s on 16 vCPUs (Intel Xeon)."]}}